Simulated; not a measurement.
{"formula": "Ti2Nb2Rh", "space_group": "I4/mmm", "property": "Bader charges", "method": {"name": "r²SCAN, with Bader's analysis of the density", "program": "our DFT code", "known_error": "In our tests on over 100 crystals, our DFT code's and VASP's mean charges of an element differed by 0.01 e in the median, and by about 0.3 e at most, in perchlorates, where our DFT code's match a calculation with all the electrons."}, "notes": ["A Bader charge is not an oxidation state: in a salt it's usually smaller, and in an alloy it also counts how the atoms share the space.", "Our own script averages the atoms' charges, and gives any maximum of the density on a bond between two like atoms of a non-metal or metalloid to those atoms.", "Electrons between the atoms, as in an electride, count as an atom's unless the density has a maximum there."], "structure": {"cell": {"a": 3.166, "c": 16.263}, "sites": [["Ti", "4e", 0, 0, 0.4049], ["Nb", "4e", 0, 0, 0.1994], ["Rh", "2a", 0, 0, 0]], "relaxed_in": "r²SCAN", "starting_structure": "a calculated one from the Alexandria database"}, "values": {"mean_charges_e": {"Ti": 1.12, "Nb": -0.33, "Rh": -1.59}, "mean_basin_volumes_Å3": {"Ti": 11.0, "Nb": 18.9, "Rh": 21.8}}, "ground_state": {"method": "r²SCAN", "program": "our DFT code", "energy_above_hull_meV_per_atom": 35, "magnetic_order": "none"}, "run_times": {"this_property": ["Our DFT code, r²SCAN single point with Bader charges (5 atoms, 1,024 k-points): 15 s on 4 vCPUs (AMD EPYC)."]}}